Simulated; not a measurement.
{"formula": "Cs3AcV2S8", "space_group": "P-3m1", "property": "orbital make-up of the electronic states", "method": {"name": "r²SCAN+rVV10, with Löwdin's projections of the states", "program": "our DFT code", "known_error": "In our tests on 61 crystals, our DFT code and VASP agreed within 0.05 eV on a centre and 1 point on a share nine times in ten, but another choice of orbitals often changes a share by 10 to 60% of itself, and typically moves a centre by 0.1 eV, or by 0.3 for an early metal's d and 0.7 for a metal's p."}, "notes": ["Our DFT code projects the states on free atoms' orbitals, made orthogonal by Löwdin's method, and our own script averages over energy, so counts and shares are approximate.", "A shell's centre is the mean energy of the middle 80% of its filled states, over all its element's atoms, and its marks are the means around their 10% and 90% points. Its count includes its share of the bonds, so a formally empty shell has one too.", "Energies are from the valence-band top, and states are counted down to −12 eV, or −17 for Cs 5p, Ac 6d, V 3d and S 3p. A shell may have gaps between its marks, so its centre is a mean and needn't be a level. Weight in a distant band can pull a mark far out, and the centre too.", "The shares of the highest filled and the lowest empty state are means over any states that are degenerate with them. Those within 0.3 eV can differ, since a flatter band nearby can outweigh that state.", "The rest of the states lies in shells that aren't named, such as most elements' outer s, or in no orbital, as between the atoms. Most metals' empty p shells aren't projected on, so their neighbours' counts and shares take in part of that weight.", "The empty d shell of Cs isn't projected on, so the other atoms' shares take in part of that weight.", "The d shell of Ac is wide enough to take in part of the neighbours' states, so its weight in the filled states can be too high.", "The f shell of Ac is empty in the free atom, so its count is mixed in from other states, and its weight in the filled states depends much on the projection.", "These states are calculated without spin–orbit coupling, which would split Cs 5p.", "The remaining notes are on the crystal's structure and ground state.", "The gap in r²SCAN+rVV10 is typically 20 to 30% too narrow, by our tests."], "values": {"filled_shells": {"Cs 5p": {"electrons_per_atom": 6.0, "centre_eV": -7.34, "lower_mark_eV": -7.4, "upper_mark_eV": -7.2}, "Ac 6d": {"electrons_per_atom": 1.9, "centre_eV": null, "lower_mark_eV": null, "upper_mark_eV": -0.8}, "Ac 5f": {"electrons_per_atom": 0.6, "centre_eV": -2.58, "lower_mark_eV": -10.7, "upper_mark_eV": -0.3}, "V 3d": {"electrons_per_atom": 3.7, "centre_eV": -2.26, "lower_mark_eV": null, "upper_mark_eV": -1.7}, "S 3p": {"electrons_per_atom": 4.7, "centre_eV": -1.66, "lower_mark_eV": -2.9, "upper_mark_eV": -0.3}}, "shares_within_0.3_eV_of_the_valence_band_top_percent": {"S 3p": 95, "V 3d": 2, "Ac 5f": 1, "Ac 6d": 1, "the rest": 1}, "shares_within_0.3_eV_of_the_conduction_band_bottom_percent": {"V 3d": 63, "S 3p": 19, "Ac 6d": 11, "Ac 5f": 1, "the rest": 6}, "shares_of_the_highest_filled_state_percent": {"S 3p": 98, "V 3d": 1, "the rest": 1}, "shares_of_the_lowest_empty_state_percent": {"V 3d": 61, "Ac 6d": 18, "S 3p": 16, "the rest": 5}}, "structure": {"cell": {"a": 7.42, "c": 9.569}, "sites": [["Cs", "1a", 0, 0, 0], ["Cs", "2d", "1/3", "2/3", 0.3451], ["Ac", "1b", 0, 0, 0.5], ["V", "2d", "1/3", "2/3", 0.77], ["S", "2d", "1/3", "2/3", 0.9856], ["S", "6i", 0.1751, 0.8249, 0.6923]], "relaxed_in": "r²SCAN+rVV10", "starting_structure": "a calculated one from the Alexandria database"}, "ground_state": {"method": "r²SCAN+rVV10", "program": "our DFT code", "energy_above_hull_meV_per_atom": 74, "magnetic_order": "none"}, "notes_on_the_results": {"notes": ["Part of Ac 6d lies far down, among the s bands, which pull its lower mark down to −11.7 eV, and can pull its centre too, which comes out at −4.08 eV, so neither is given as a value.", "Part of V 3d lies far down, among the s bands, which pull its lower mark down to −5.4 eV, so that isn't given as a value.", "The highest energy at which Cs 5p holds most of the states is −7.23 eV, and the next band begins 3.60 eV above that."]}, "run_times": {"this_property": ["Our DFT code, r²SCAN+rVV10 single point with density of states (14 atoms, 48 k-points, 486-point k-mesh for the density of states): 39 s on 16 vCPUs (Intel Xeon)."]}}